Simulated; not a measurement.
{"material": "monolayer ZrSe₂ on Au(100)", "family": "contacts to monolayer semiconductors", "design": {"channel": "ZrSe2", "contact": "Au", "face": "(100)"}, "system": "monolayer ZrSe₂ on Au(100)", "channel": "ZrSe₂", "contact": "Au", "contact_structure": "fcc", "contact_face": "(100)", "method": "One unstrained sheet on a slab of the contact, relaxed in r²SCAN+rVV10 by our DFT code, with 0.1 eV of Gaussian smearing, from a structure that the learned potential PET-MAD had chosen and relaxed. The free sheet's HSE06 band edges, with spin–orbit shifts from r²SCAN in VASP, are placed by the electrostatic potential at the sheet's innermost atoms. The values are the cells' weighted mean.", "check_against_measurements": {"summary": "Against published spectra of 18 monolayers on clean conductors (such as those of Bruix et al.), hole barriers were 0.20 eV off (root mean square, and 0.64 at worst), and the change from one channel to another 0.13 eV off, while three monolayer transistors' electron barriers (Xing et al. and Liu et al.) were 0.16 to 0.63 eV under the calculated ones. The change from one contact to another is much less sure: in those spectra it was 0.23 eV off, no better than predicting no change (0.20), and in devices, mostly of thicker flakes that were calculated as one sheet, it was 0.34 eV off against 0.42, a gain that rests on one laboratory's series, with only 5 of 14 large calculated changes measured at half their size or more. One more measured contact gave no result, as its relaxation didn't settle. A later comparison, with one spectrum each of MoSSe, WSSe, PtTe₂, phosphorene, arsenene and PbI₂ (such as that of Sakano et al.), was worse: their hole barriers were 0.38 eV off (0.73 for phosphorene), and a change of channel 0.41 eV, against 0.73 for predicting none. Beyond those, only the dichalcogenides of Mo and W, PtSe₂, InSe and GaSe were compared. The other properties, the metallic compounds and most of the other contacts weren't.", "properties": {"electron barrier": {"bar": "missed, with an error of 0.23 eV in a change of contact in spectra, against 0.20 for predicting no change, though it met the bar in devices and, over all the spectra, for a change of channel", "least_change_taken_as_resolved": "0.45 eV"}, "hole barrier": {"bar": "missed, with an error of 0.23 eV in a change of contact in spectra, against 0.20 for predicting no change, though it met the bar in devices and, over all the spectra, for a change of channel", "least_change_taken_as_resolved": "0.45 eV"}}, "failed": {"a barrier's change between two contacts, against spectra": "an error in a change of 0.23 eV, against a bar of 0.40 and 0.20 for predicting no change, though it beat that against devices"}}, "limits": "This is an ideal, clean and static contact to an undoped sheet, unlike a metal that is evaporated straight onto one. The free sheet's edges are moved rigidly, which leaves out the contact's screening of the gap and the mixing of their states. Barriers read from transistors can be far lower. Only pure Fe, Co and Ni have spin, and no charge density wave is looked for, though a contact's free top layer can relax into one. The sheet can shift one thin slab's work function by up to about 0.3 eV.", "caution": "Some of these results are doubtful; see the notes after them.", "definitions": "The electron barrier is the sheet's conduction edge less the Fermi level, and the hole barrier the Fermi level less its valence edge. The spacing is between the two facing planes of atoms. The work of separation parts the two without letting either relax.", "free_sheet": {"structure": "1T", "lattice_A": [3.792, 3.792], "ionisation_energy_eV": 6.015, "electron_affinity_eV": 4.972}, "values": {"electron_barrier_eV": 0.284, "hole_barrier_eV": 0.759, "work_function_of_slab_underside_eV": 5.178, "vacuum_level_change_on_adding_sheet_eV": -0.059, "rigid_work_of_separation_J_per_m2": 0.722, "spacing_between_outer_planes_A": 2.627}, "cells": [{"contact_thickness": "5 planes", "contact_strains": [0.0133, -0.025], "area_A2": 124.55, "weight": 0.5, "values": {"electron_barrier_eV": 0.297, "hole_barrier_eV": 0.745, "work_function_of_slab_underside_eV": 5.171, "vacuum_level_change_on_adding_sheet_eV": -0.043, "rigid_work_of_separation_J_per_m2": 0.719, "spacing_between_outer_planes_A": 2.633}, "largest_force_eV_per_A": 0.036, "structure_from_learned_potential": {"cell_A": [[0.0, 6.568, 0.0], [-18.962, 0.0, 0.0], [0.0, 0.0, 28.278]], "symbols": ["Zr", "Se", "Se", "Zr", "Se", "Se", "Zr", "Se", "Se", "Zr", "Se", "Se", "Zr", "Se", "Se", "Zr", "Se", "Se", "Zr", "Se", "Se", "Zr", "Se", "Se", "Zr", "Se", "Se", "Zr", "Se", "Se", "Au", "Au", "Au", "Au", "Au", "Au", "Au", "Au", "Au", "Au", "Au", "Au", "Au", "Au", "Au", "Au", "Au", "Au", "Au", "Au", "Au", "Au", "Au", "Au", "Au", "Au", "Au", "Au", "Au", "Au", "Au", "Au", "Au", "Au", "Au", "Au", "Au", "Au", "Au", "Au", "Au", "Au", "Au", "Au", "Au", "Au", "Au", "Au", "Au", "Au", "Au", "Au", "Au", "Au", "Au", "Au", "Au", "Au", "Au", "Au", "Au", "Au", "Au", "Au", "Au", "Au", "Au", "Au", "Au", "Au", "Au", "Au", "Au", "Au", "Au"], "positions_A": [[-20.236, 4.222, 19.742], [-20.284, 6.42, 21.26], [-18.369, 5.287, 18.09], [-22.14, 7.522, 19.656], [-22.196, 9.704, 21.204], [-20.216, 8.627, 18.092], [-16.495, 4.18, 19.708], [-16.474, 6.363, 21.274], [-14.623, 5.284, 18.089], [-18.365, 7.466, 19.717], [-18.362, 9.656, 21.278], [-16.481, 8.537, 18.099], [-12.699, 4.162, 19.663], [-12.61, 6.38, 21.16], [-10.841, 5.219, 17.963], [-14.594, 7.453, 19.726], [-14.567, 9.664, 21.244], [-12.8, 8.569, 18.016], [-8.884, 4.212, 19.546], [-8.901, 6.406, 21.075], [-6.961, 5.343, 17.957], [-10.799, 7.467, 19.484], [-10.741, 9.627, 21.101], [-8.848, 8.591, 17.931], [-5.074, 4.216, 19.565], [-5.102, 6.394, 21.149], [-3.104, 5.317, 18.054], [-6.964, 7.498, 19.588], [-6.991, 9.702, 21.106], [-5.022, 8.583, 17.99], [-2.526, 5.238, 15.447], [-1.256, 2.601, 15.452], [0.009, -0.015, 15.396], [-5.07, 3.924, 15.38], [-3.805, 1.304, 15.4], [-8.846, 5.258, 15.383], [-7.578, 2.607, 15.393], [-6.316, -0.024, 15.412], [-11.366, 3.963, 15.409], [-10.138, 1.325, 15.423], [-15.165, 5.271, 15.458], [-13.884, 2.644, 15.411], [-12.638, 0.012, 15.355], [-17.695, 3.954, 15.389], [-16.427, 1.339, 15.456], [-1.896, 0.657, 13.335], [-0.632, 4.598, 13.335], [-18.33, 1.97, 13.335], [-4.424, 5.912, 13.335], [-3.16, 3.284, 13.335], [-8.217, 0.657, 13.335], [-6.953, 4.598, 13.335], [-5.688, 1.97, 13.335], [-10.745, 5.912, 13.335], [-9.481, 3.284, 13.335], [-14.537, 0.657, 13.335], [-13.273, 4.598, 13.335], [-12.009, 1.97, 13.335], [-17.065, 5.912, 13.335], [-15.801, 3.284, 13.335], [-1.264, 2.627, 11.218], [-18.962, 0.0, 11.218], [-17.697, 3.941, 11.218], [-3.792, 1.314, 11.218], [-2.528, 5.255, 11.218], [-7.585, 2.627, 11.218], [-6.32, 0.0, 11.218], [-5.056, 3.941, 11.218], [-10.113, 1.314, 11.218], [-8.849, 5.255, 11.218], [-13.905, 2.627, 11.218], [-12.641, 0.0, 11.218], [-11.377, 3.941, 11.218], [-16.433, 1.314, 11.218], [-15.169, 5.255, 11.218], [-0.632, 4.598, 9.092], [-18.33, 1.97, 9.092], [-17.065, 5.912, 9.092], [-3.16, 3.284, 9.092], [-1.896, 0.657, 9.092], [-6.953, 4.598, 9.092], [-5.688, 1.97, 9.092], [-4.424, 5.912, 9.092], [-9.481, 3.284, 9.092], [-8.217, 0.657, 9.092], [-13.273, 4.598, 9.092], [-12.009, 1.97, 9.092], [-10.745, 5.912, 9.092], [-15.801, 3.284, 9.092], [-14.537, 0.657, 9.092], [0.0, 0.0, 7.0], [-17.697, 3.941, 7.0], [-16.433, 1.314, 7.0], [-2.528, 5.255, 7.0], [-1.264, 2.627, 7.0], [-6.32, 0.0, 7.0], [-5.056, 3.941, 7.0], [-3.792, 1.314, 7.0], [-8.849, 5.255, 7.0], [-7.585, 2.627, 7.0], [-12.641, 0.0, 7.0], [-11.377, 3.941, 7.0], [-10.113, 1.314, 7.0], [-15.169, 5.255, 7.0], [-13.905, 2.627, 7.0]]}, "structure_after_dft": {"cell_A": [[0.0, 6.568, 0.0], [-18.962, 0.0, 0.0], [0.0, 0.0, 28.278]], "symbols": ["Zr", "Se", "Se", "Zr", "Se", "Se", "Zr", "Se", "Se", "Zr", "Se", "Se", "Zr", "Se", "Se", "Zr", "Se", "Se", "Zr", "Se", "Se", "Zr", "Se", "Se", "Zr", "Se", "Se", "Zr", "Se", "Se", "Au", "Au", "Au", "Au", "Au", "Au", "Au", "Au", "Au", "Au", "Au", "Au", "Au", "Au", "Au", "Au", "Au", "Au", "Au", "Au", "Au", "Au", "Au", "Au", "Au", "Au", "Au", "Au", "Au", "Au", "Au", "Au", "Au", "Au", "Au", "Au", "Au", "Au", "Au", "Au", "Au", "Au", "Au", "Au", "Au", "Au", "Au", "Au", "Au", "Au", "Au", "Au", "Au", "Au", "Au", "Au", "Au", "Au", "Au", "Au", "Au", "Au", "Au", "Au", "Au", "Au", "Au", "Au", "Au", "Au", "Au", "Au", "Au", "Au", "Au"], "positions_A": [[-20.254, 4.212, 19.663], [-20.27, 6.407, 21.193], [-18.383, 5.29, 18.021], [-22.139, 7.502, 19.61], [-22.183, 9.689, 21.165], [-20.239, 8.615, 18.028], [-16.484, 4.186, 19.612], [-16.483, 6.363, 21.184], [-14.61, 5.29, 18.011], [-18.369, 7.484, 19.632], [-18.361, 9.665, 21.192], [-16.482, 8.544, 18.022], [-12.691, 4.17, 19.591], [-12.65, 6.375, 21.123], [-10.811, 5.251, 17.944], [-14.595, 7.462, 19.648], [-14.577, 9.668, 21.165], [-12.755, 8.565, 17.976], [-8.878, 4.192, 19.54], [-8.892, 6.395, 21.073], [-6.962, 5.326, 17.947], [-10.791, 7.463, 19.515], [-10.765, 9.647, 21.088], [-8.873, 8.584, 17.924], [-5.066, 4.22, 19.554], [-5.101, 6.399, 21.124], [-3.134, 5.314, 18.004], [-6.973, 7.494, 19.554], [-6.986, 9.691, 21.092], [-5.04, 8.587, 17.97], [-2.543, 5.258, 15.373], [-1.268, 2.6, 15.381], [0.009, -0.016, 15.351], [-5.068, 3.934, 15.33], [-3.823, 1.317, 15.359], [-8.847, 5.248, 15.325], [-7.577, 2.616, 15.337], [-6.33, -0.022, 15.358], [-11.368, 3.962, 15.351], [-10.12, 1.317, 15.35], [-15.16, 5.258, 15.379], [-13.876, 2.624, 15.355], [-12.628, 0.006, 15.31], [-17.702, 3.954, 15.34], [-16.432, 1.344, 15.379], [-1.896, 0.657, 13.298], [-0.632, 4.598, 13.298], [-18.33, 1.97, 13.298], [-4.424, 5.912, 13.298], [-3.16, 3.284, 13.298], [-8.217, 0.657, 13.298], [-6.953, 4.598, 13.298], [-5.688, 1.97, 13.298], [-10.745, 5.912, 13.298], [-9.481, 3.284, 13.298], [-14.537, 0.657, 13.298], [-13.273, 4.598, 13.298], [-12.009, 1.97, 13.298], [-17.065, 5.912, 13.298], [-15.801, 3.284, 13.298], [-1.264, 2.627, 11.224], [-18.962, 0.0, 11.224], [-17.697, 3.941, 11.224], [-3.792, 1.314, 11.224], [-2.528, 5.255, 11.224], [-7.585, 2.627, 11.224], [-6.32, 0.0, 11.224], [-5.056, 3.941, 11.224], [-10.113, 1.314, 11.224], [-8.849, 5.255, 11.224], [-13.905, 2.627, 11.224], [-12.641, 0.0, 11.224], [-11.377, 3.941, 11.224], [-16.433, 1.314, 11.224], [-15.169, 5.255, 11.224], [-0.632, 4.598, 9.158], [-18.33, 1.97, 9.158], [-17.065, 5.912, 9.158], [-3.16, 3.284, 9.158], [-1.896, 0.657, 9.158], [-6.953, 4.598, 9.158], [-5.688, 1.97, 9.158], [-4.424, 5.912, 9.158], [-9.481, 3.284, 9.158], [-8.217, 0.657, 9.158], [-13.273, 4.598, 9.158], [-12.009, 1.97, 9.158], [-10.745, 5.912, 9.158], [-15.801, 3.284, 9.158], [-14.537, 0.657, 9.158], [0.0, 0.0, 7.108], [-17.697, 3.941, 7.108], [-16.433, 1.314, 7.108], [-2.528, 5.255, 7.108], [-1.264, 2.627, 7.108], [-6.32, 0.0, 7.108], [-5.056, 3.941, 7.108], [-3.792, 1.314, 7.108], [-8.849, 5.255, 7.108], [-7.585, 2.627, 7.108], [-12.641, 0.0, 7.108], [-11.377, 3.941, 7.108], [-10.113, 1.314, 7.108], [-15.169, 5.255, 7.108], [-13.905, 2.627, 7.108]]}}, {"contact_thickness": "6 planes", "contact_strains": [0.0133, -0.025], "area_A2": 124.55, "weight": 0.5, "values": {"electron_barrier_eV": 0.27, "hole_barrier_eV": 0.772, "work_function_of_slab_underside_eV": 5.184, "vacuum_level_change_on_adding_sheet_eV": -0.075, "rigid_work_of_separation_J_per_m2": 0.725, "spacing_between_outer_planes_A": 2.622}, "largest_force_eV_per_A": 0.032, "structure_from_learned_potential": {"cell_A": [[0.0, 6.568, 0.0], [-18.962, 0.0, 0.0], [0.0, 0.0, 30.401]], "symbols": ["Zr", "Se", "Se", "Zr", "Se", "Se", "Zr", "Se", "Se", "Zr", "Se", "Se", "Zr", "Se", "Se", "Zr", "Se", "Se", "Zr", "Se", "Se", "Zr", "Se", "Se", "Zr", "Se", "Se", "Zr", "Se", "Se", "Au", "Au", "Au", "Au", "Au", "Au", "Au", "Au", "Au", "Au", "Au", "Au", "Au", "Au", "Au", "Au", "Au", "Au", "Au", "Au", "Au", "Au", "Au", "Au", "Au", "Au", "Au", "Au", "Au", "Au", "Au", "Au", "Au", "Au", "Au", "Au", "Au", "Au", "Au", "Au", "Au", "Au", "Au", "Au", "Au", "Au", "Au", "Au", "Au", "Au", "Au", "Au", "Au", "Au", "Au", "Au", "Au", "Au", "Au", "Au", "Au", "Au", "Au", "Au", "Au", "Au", "Au", "Au", "Au", "Au", "Au", "Au", "Au", "Au", "Au", "Au", "Au", "Au", "Au", "Au", "Au", "Au", "Au", "Au", "Au", "Au", "Au", "Au", "Au", "Au"], "positions_A": [[-20.237, 4.218, 21.863], [-20.284, 6.417, 23.383], [-18.368, 5.287, 20.215], [-22.141, 7.518, 21.779], [-22.195, 9.7, 23.328], [-20.217, 8.623, 20.216], [-16.493, 4.181, 21.831], [-16.469, 6.365, 23.396], [-14.622, 5.285, 20.209], [-18.364, 7.466, 21.841], [-18.361, 9.656, 23.401], [-16.481, 8.539, 20.222], [-12.696, 4.164, 21.78], [-12.613, 6.379, 23.285], [-10.838, 5.225, 20.086], [-14.591, 7.456, 21.844], [-14.563, 9.666, 23.364], [-12.793, 8.568, 20.138], [-8.884, 4.212, 21.668], [-8.897, 6.404, 23.202], [-6.959, 5.337, 20.081], [-10.798, 7.468, 21.618], [-10.741, 9.632, 23.226], [-8.852, 8.588, 20.056], [-5.074, 4.213, 21.693], [-5.104, 6.392, 23.272], [-3.106, 5.314, 20.178], [-6.965, 7.497, 21.708], [-6.993, 9.698, 23.23], [-5.023, 8.581, 20.114], [-2.524, 5.238, 17.567], [-1.255, 2.601, 17.573], [0.01, -0.014, 17.516], [-5.067, 3.927, 17.499], [-3.803, 1.305, 17.519], [-8.844, 5.258, 17.502], [-7.574, 2.608, 17.512], [-6.315, -0.022, 17.533], [-11.365, 3.961, 17.528], [-10.134, 1.326, 17.542], [-15.162, 5.273, 17.579], [-13.883, 2.644, 17.529], [-12.634, 0.012, 17.476], [-17.693, 3.955, 17.509], [-16.426, 1.34, 17.575], [-1.896, 0.657, 15.455], [-0.632, 4.598, 15.455], [-18.33, 1.97, 15.455], [-4.424, 5.912, 15.455], [-3.16, 3.284, 15.455], [-8.217, 0.657, 15.455], [-6.953, 4.598, 15.455], [-5.688, 1.97, 15.455], [-10.745, 5.912, 15.455], [-9.481, 3.284, 15.455], [-14.537, 0.657, 15.455], [-13.273, 4.598, 15.455], [-12.009, 1.97, 15.455], [-17.065, 5.912, 15.455], [-15.801, 3.284, 15.455], [-1.264, 2.627, 13.337], [-18.962, 0.0, 13.337], [-17.697, 3.941, 13.337], [-3.792, 1.314, 13.337], [-2.528, 5.255, 13.337], [-7.585, 2.627, 13.337], [-6.32, 0.0, 13.337], [-5.056, 3.941, 13.337], [-10.113, 1.314, 13.337], [-8.849, 5.255, 13.337], [-13.905, 2.627, 13.337], [-12.641, 0.0, 13.337], [-11.377, 3.941, 13.337], [-16.433, 1.314, 13.337], [-15.169, 5.255, 13.337], [-0.632, 4.598, 11.218], [-18.33, 1.97, 11.218], [-17.065, 5.912, 11.218], [-3.16, 3.284, 11.218], [-1.896, 0.657, 11.218], [-6.953, 4.598, 11.218], [-5.688, 1.97, 11.218], [-4.424, 5.912, 11.218], [-9.481, 3.284, 11.218], [-8.217, 0.657, 11.218], [-13.273, 4.598, 11.218], [-12.009, 1.97, 11.218], [-10.745, 5.912, 11.218], [-15.801, 3.284, 11.218], [-14.537, 0.657, 11.218], [0.0, 0.0, 9.093], [-17.697, 3.941, 9.093], [-16.433, 1.314, 9.093], [-2.528, 5.255, 9.093], [-1.264, 2.627, 9.093], [-6.32, 0.0, 9.093], [-5.056, 3.941, 9.093], [-3.792, 1.314, 9.093], [-8.849, 5.255, 9.093], [-7.585, 2.627, 9.093], [-12.641, 0.0, 9.093], [-11.377, 3.941, 9.093], [-10.113, 1.314, 9.093], [-15.169, 5.255, 9.093], [-13.905, 2.627, 9.093], [-18.33, 1.97, 7.0], [-17.065, 5.912, 7.0], [-15.801, 3.284, 7.0], [-1.896, 0.657, 7.0], [-0.632, 4.598, 7.0], [-5.688, 1.97, 7.0], [-4.424, 5.912, 7.0], [-3.16, 3.284, 7.0], [-8.217, 0.657, 7.0], [-6.953, 4.598, 7.0], [-12.009, 1.97, 7.0], [-10.745, 5.912, 7.0], [-9.481, 3.284, 7.0], [-14.537, 0.657, 7.0], [-13.273, 4.598, 7.0]]}, "structure_after_dft": {"cell_A": [[0.0, 6.568, 0.0], [-18.962, 0.0, 0.0], [0.0, 0.0, 30.401]], "symbols": ["Zr", "Se", "Se", "Zr", "Se", "Se", "Zr", "Se", "Se", "Zr", "Se", "Se", "Zr", "Se", "Se", "Zr", "Se", "Se", "Zr", "Se", "Se", "Zr", "Se", "Se", "Zr", "Se", "Se", "Zr", "Se", "Se", "Au", "Au", "Au", "Au", "Au", "Au", "Au", "Au", "Au", "Au", "Au", "Au", "Au", "Au", "Au", "Au", "Au", "Au", "Au", "Au", "Au", "Au", "Au", "Au", "Au", "Au", "Au", "Au", "Au", "Au", "Au", "Au", "Au", "Au", "Au", "Au", "Au", "Au", "Au", "Au", "Au", "Au", "Au", "Au", "Au", "Au", "Au", "Au", "Au", "Au", "Au", "Au", "Au", "Au", "Au", "Au", "Au", "Au", "Au", "Au", "Au", "Au", "Au", "Au", "Au", "Au", "Au", "Au", "Au", "Au", "Au", "Au", "Au", "Au", "Au", "Au", "Au", "Au", "Au", "Au", "Au", "Au", "Au", "Au", "Au", "Au", "Au", "Au", "Au", "Au"], "positions_A": [[-20.251, 4.213, 21.753], [-20.269, 6.408, 23.282], [-18.382, 5.286, 20.11], [-22.136, 7.505, 21.698], [-22.184, 9.692, 23.251], [-20.237, 8.613, 20.117], [-16.486, 4.187, 21.7], [-16.482, 6.364, 23.275], [-14.611, 5.287, 20.101], [-18.368, 7.484, 21.719], [-18.358, 9.664, 23.281], [-16.48, 8.538, 20.111], [-12.696, 4.172, 21.683], [-12.642, 6.38, 23.207], [-10.815, 5.241, 20.03], [-14.598, 7.46, 21.737], [-14.576, 9.668, 23.255], [-12.762, 8.566, 20.065], [-8.881, 4.195, 21.622], [-8.895, 6.399, 23.152], [-6.96, 5.328, 20.032], [-10.794, 7.466, 21.586], [-10.761, 9.646, 23.171], [-8.866, 8.583, 20.007], [-5.065, 4.222, 21.635], [-5.1, 6.399, 23.209], [-3.128, 5.312, 20.094], [-6.971, 7.495, 21.642], [-6.986, 9.694, 23.175], [-5.036, 8.584, 20.057], [-2.545, 5.254, 17.474], [-1.271, 2.6, 17.481], [0.005, -0.016, 17.448], [-5.067, 3.934, 17.429], [-3.822, 1.315, 17.459], [-8.847, 5.251, 17.426], [-7.58, 2.62, 17.435], [-6.33, -0.02, 17.452], [-11.368, 3.962, 17.446], [-10.122, 1.316, 17.451], [-15.161, 5.256, 17.479], [-13.877, 2.625, 17.455], [-12.632, 0.007, 17.408], [-17.704, 3.952, 17.439], [-16.434, 1.339, 17.48], [-1.896, 0.657, 15.401], [-0.632, 4.598, 15.401], [-18.33, 1.97, 15.401], [-4.424, 5.912, 15.401], [-3.16, 3.284, 15.401], [-8.217, 0.657, 15.401], [-6.953, 4.598, 15.401], [-5.688, 1.97, 15.401], [-10.745, 5.912, 15.401], [-9.481, 3.284, 15.401], [-14.537, 0.657, 15.401], [-13.273, 4.598, 15.401], [-12.009, 1.97, 15.401], [-17.065, 5.912, 15.401], [-15.801, 3.284, 15.401], [-1.264, 2.627, 13.331], [-18.962, 0.0, 13.331], [-17.697, 3.941, 13.331], [-3.792, 1.314, 13.331], [-2.528, 5.255, 13.331], [-7.585, 2.627, 13.331], [-6.32, 0.0, 13.331], [-5.056, 3.941, 13.331], [-10.113, 1.314, 13.331], [-8.849, 5.255, 13.331], [-13.905, 2.627, 13.331], [-12.641, 0.0, 13.331], [-11.377, 3.941, 13.331], [-16.433, 1.314, 13.331], [-15.169, 5.255, 13.331], [-0.632, 4.598, 11.258], [-18.33, 1.97, 11.258], [-17.065, 5.912, 11.258], [-3.16, 3.284, 11.258], [-1.896, 0.657, 11.258], [-6.953, 4.598, 11.258], [-5.688, 1.97, 11.258], [-4.424, 5.912, 11.258], [-9.481, 3.284, 11.258], [-8.217, 0.657, 11.258], [-13.273, 4.598, 11.258], [-12.009, 1.97, 11.258], [-10.745, 5.912, 11.258], [-15.801, 3.284, 11.258], [-14.537, 0.657, 11.258], [0.0, 0.0, 9.195], [-17.697, 3.941, 9.195], [-16.433, 1.314, 9.195], [-2.528, 5.255, 9.195], [-1.264, 2.627, 9.195], [-6.32, 0.0, 9.195], [-5.056, 3.941, 9.195], [-3.792, 1.314, 9.195], [-8.849, 5.255, 9.195], [-7.585, 2.627, 9.195], [-12.641, 0.0, 9.195], [-11.377, 3.941, 9.195], [-10.113, 1.314, 9.195], [-15.169, 5.255, 9.195], [-13.905, 2.627, 9.195], [-18.33, 1.97, 7.151], [-17.065, 5.912, 7.151], [-15.801, 3.284, 7.151], [-1.896, 0.657, 7.151], [-0.632, 4.598, 7.151], [-5.688, 1.97, 7.151], [-4.424, 5.912, 7.151], [-3.16, 3.284, 7.151], [-8.217, 0.657, 7.151], [-6.953, 4.598, 7.151], [-12.009, 1.97, 7.151], [-10.745, 5.912, 7.151], [-9.481, 3.284, 7.151], [-14.537, 0.657, 7.151], [-13.273, 4.598, 7.151]]}}], "notes_on_the_results": {"known_limit": "For monolayer ZrSe₂ on Au(100), the barriers depend on where in the sheet its HSE06 edges are lined up. If r²SCAN+rVV10's potential is read at the face that is away from the contact, in place of the innermost atoms, the electron barrier is about 0.15 eV lower, and the hole barrier as much higher, which is 14% of the sheet's gap. Which reading is the better is untested here, so that is an uncertainty, and not a correction. Both come from the same runs of our DFT code, and differ because the contact doesn't shift the potential evenly through the sheet.", "notes": ["some of the sheet's atoms lie about a bond's length from the contact's, so mixed states may lie in its gap"]}, "run_times": ["starting structure from the learned potential PET-MAD, 2 runs (105 to 120 atoms): 45 to 49 s each on 16 vCPUs (AMD EPYC, Intel Xeon).", "r²SCAN+rVV10 relaxation in our DFT code, 2 runs (105 to 120 atoms): 787 to 1,792 s each on 60 vCPUs (AMD EPYC, Intel Xeon).", "r²SCAN+rVV10 single point in our DFT code, 2 runs (105 to 120 atoms): 157 to 692 s each on 60 vCPUs (AMD EPYC, Intel Xeon).", "r²SCAN+rVV10 single points on the whole and its two parts in our DFT code, 2 runs (105 to 120 atoms): 359 to 469 s each on 60 vCPUs (AMD EPYC, Intel Xeon)."]}